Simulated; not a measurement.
{"series": "Loss of OAc from Ga(OAc)Z2 as a radical, in the gas", "what_changes": "the ligand Z, which stays", "about": "These values are gathered from the members' own records, and the series may have further members that aren't given here. A pair of members is compared in the methods that have both. The methods disagree on it if two put it in opposite orders, each by more than any stated margin, and it's otherwise too close to tell if one is within that margin. Signs are counted likewise. A percentage is null where the mean size is within the margin. Agreement between methods doesn't show that they're right.", "quantities": [{"quantity": "the reaction's enthalpy at 298 K, in kJ/mol", "methods_and_checks": ["Single points, in Gaussian bases, on PBE0-D3(BJ) structures, with shared vibrational and spin–orbit terms. CCSD(T) is in a triple-zeta basis, with MP2's correction to quadruple zeta. A member may never have been made. The check that follows covers only the members that are marked as within it. On 36 measured main-group bond enthalpies (nearly all to H, halogens or alkyls, and none of them to Ga or In), ωB97M-V is off by a mean of 10 kJ/mol (3.1%), and passes the marks that were set beforehand."], "members": [{"member": "GaMe2(OAc) (Z = Me)", "note": "The DFT code warned of OAc in CCSD(T) (other roots, reference not lowest), so that method's value is less sure.", "ωB97M-V": 493.7, "PBE0-D3(BJ)": 466.3, "r²SCAN-D4": 454.4, "ωB97M(2)": 495.8, "CCSD(T)": 499.3}, {"member": "GaCl2(OAc) (Z = Cl)", "note": "The DFT code warned of OAc in CCSD(T) (other roots, reference not lowest), so that method's value is less sure.", "ωB97M-V": 448.5, "PBE0-D3(BJ)": 421.3, "r²SCAN-D4": 408.7, "ωB97M(2)": 453.7, "CCSD(T)": 458.5}, {"member": "Ga(OAc)3 (Z = OAc, acetato)", "note": "The DFT code warned of OAc in CCSD(T) (other roots, reference not lowest), so that method's value is less sure.", "ωB97M-V": 453.7, "PBE0-D3(BJ)": 424.1, "r²SCAN-D4": 412.6, "ωB97M(2)": 454.4, "CCSD(T)": 461.8}], "agreement": {"margin": 4.0, "all methods": {"on_each_member's_sign": {"agree": 3, "disagree": 0}, "on_each_pair's_order": {"agree": 2, "disagree": 0, "too_close_to_tell": 1}}, "PBE0-D3(BJ) against ωB97M-V": {"on_each_member's_sign": {"agree": 3, "disagree": 0}, "on_each_pair's_order": {"agree": 2, "disagree": 0, "too_close_to_tell": 1}, "mean_difference": -28.1, "mean_absolute_difference_as_percent_of_the_mean_size": 6.0, "mean_absolute_difference_in_changes_between_members_as_percent_of_their_mean_size": 5.3}, "r²SCAN-D4 against ωB97M-V": {"on_each_member's_sign": {"agree": 3, "disagree": 0}, "on_each_pair's_order": {"agree": 2, "disagree": 0, "too_close_to_tell": 1}, "mean_difference": -40.1, "mean_absolute_difference_as_percent_of_the_mean_size": 8.6, "mean_absolute_difference_in_changes_between_members_as_percent_of_their_mean_size": 4.0}, "ωB97M(2) against ωB97M-V": {"on_each_member's_sign": {"agree": 3, "disagree": 0}, "on_each_pair's_order": {"agree": 2, "disagree": 0, "too_close_to_tell": 1}, "mean_difference": 2.67, "mean_absolute_difference_as_percent_of_the_mean_size": 0.6, "mean_absolute_difference_in_changes_between_members_as_percent_of_their_mean_size": 10.0}, "CCSD(T) against ωB97M-V": {"on_each_member's_sign": {"agree": 3, "disagree": 0}, "on_each_pair's_order": {"agree": 2, "disagree": 0, "too_close_to_tell": 1}, "mean_difference": 7.9, "mean_absolute_difference_as_percent_of_the_mean_size": 1.7, "mean_absolute_difference_in_changes_between_members_as_percent_of_their_mean_size": 9.7}}}]}